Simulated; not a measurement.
{"formula": "YPt2In", "space_group": "Amm2", "property": "orbital make-up of the electronic states", "method": {"name": "r²SCAN, with Löwdin's projections of the states", "program": "our DFT code", "known_error": "In our tests on 61 crystals, our DFT code and VASP agreed within 0.05 eV on a centre and 1 point on a share nine times in ten, but another choice of orbitals often changes a share by 10 to 60% of itself, and typically moves a centre by 0.1 eV, or by 0.3 for an early metal's d and 0.7 for a metal's p."}, "notes": ["Our DFT code projects the states on free atoms' orbitals, made orthogonal by Löwdin's method, and our own script averages over energy, so counts and shares are approximate.", "A shell's centre is the mean energy of the middle 80% of its filled states, over all its element's atoms, and its marks are the means around their 10% and 90% points. Its count includes its share of the bonds, so a formally empty shell has one too.", "Energies are from the Fermi level, and states are counted down to −12 eV, or −17 for Y 4d, In 5s and In 5p. A shell may have gaps between its marks, so its centre is a mean and needn't be a level. Weight in a distant band can pull a mark far out, and the centre too.", "Densities of states are of both spins, and are converged to about 5%, except beside narrow peaks and in dips. Those at the Fermi level are averaged over about 0.1 eV, so beside a steep edge they take in its tail.", "The rest of the states lies in shells that aren't named, such as most elements' outer s, or in no orbital, as between the atoms. Most metals' empty p shells aren't projected on, so their neighbours' counts and shares take in part of that weight.", "The d shell of Y is wide enough to take in part of the neighbours' states, so its weight in the filled states and at the Fermi level can be too high.", "These states are calculated without spin–orbit coupling, which would split In 5p and Pt 5d."], "caution": "The crystal's structure or ground state is in some doubt; see the notes after the results.", "structure": {"cell": {"a": 4.245, "b": 3.763, "c": 10.243}, "sites": [["Y", "2a", 0, 0, 0], ["Pt", "2a", 0, 0, 0.2726], ["Pt", "2b", 0.5, 0, 0.4414], ["In", "2b", 0.5, 0, 0.71]], "relaxed_in": "r²SCAN", "starting_structure": "a calculated one from the Alexandria database"}, "values": {"filled_shells": {"Y 4d": {"electrons_per_atom": 1.9, "centre_eV": -3.51, "lower_mark_eV": -6.0, "upper_mark_eV": -0.9}, "Pt 5d": {"electrons_per_atom": 9.0, "centre_eV": -3.52, "lower_mark_eV": -5.1, "upper_mark_eV": -2.0}, "In 5s": {"electrons_per_atom": 1.2, "centre_eV": -6.29, "lower_mark_eV": -8.3, "upper_mark_eV": -2.0}, "In 5p": {"electrons_per_atom": 2.1, "centre_eV": -3.43, "lower_mark_eV": -6.4, "upper_mark_eV": -0.7}}, "states_at_the_fermi_level_per_eV_per_atom": 0.31, "mean_states_per_eV_per_atom_in_ranges_from_the_fermi_level": {"−1.5 to 0 eV": 0.33, "−0.3 to 0 eV": 0.25, "0 to 0.3 eV": 0.42, "0 to 1.5 eV": 0.51}, "shares_at_the_fermi_level_percent": {"Pt 5d": 24, "Y 4d": 24, "In 5p": 21, "In 5s": 5, "the rest": 26}, "states_at_the_fermi_level_per_eV_per_atom_of_its_element": {"Y 4d": 0.29, "Pt 5d": 0.15, "In 5s": 0.063, "In 5p": 0.26}}, "ground_state": {"method": "r²SCAN", "program": "our DFT code", "energy_above_hull_meV_per_atom": 52, "magnetic_order": "none"}, "notes_on_the_results": {"notes": ["Within 1.5 eV of the Fermi level the density of states, per eV and atom and averaged over about 0.1 eV, is highest (0.64) at +0.35 eV. Within 1.5 eV of the Fermi level it is lowest (0.23) at −0.25 eV.", "The remaining notes are on the crystal's structure and ground state.", "The crystal lies 52 meV per atom above another structure of this formula, one from the Materials Project in space group P6_3/mmc."]}, "run_times": {"this_property": ["Our DFT code, r²SCAN single point with density of states (4 atoms, 900 k-points, 5,776-point k-mesh for the density of states): 32 s on 16 vCPUs (Intel Xeon)."]}}